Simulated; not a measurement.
{"formula": "Cs2TlInCl6", "space_group": "Fm-3m", "property": "relaxed structure and formation energy", "method": {"name": "r²SCAN+rVV10", "program": "our DFT code"}, "notes": ["A learned potential took the relaxation's first steps, and DFT finished it. No distortion of lower symmetry was looked for, except any that an order of spins or orbitals brings, so the crystal may be unstable against one.", "The values with spin–orbit coupling rest on a further run, with no atom moved. All the others leave it out. In our tests on six compounds, our DFT code and VASP differed by 0.01 eV per atom on average in the coupling's effect on the formation energy.", "The hull is built from a list of measured and predicted phases of these elements, in the same method. Most of those were relaxed by a learned potential and then loosely by DFT, which in a few left the potential's cell as it was.", "Without spin–orbit coupling, which lowers free atoms of Tl, Pb, Bi and Po, the cohesive energy is too high.", "The formation energy is relative to bcc Cs, hcp Tl, fcc In and Cl₂ molecules.", "Our list of phases has no other structure of this formula, so none was compared.", "The relaxed crystal is itself among the listed phases, one from the Materials Project.", "Without spin–orbit coupling, the gap in r²SCAN+rVV10 of a halide of Tl or Pb is typically about 10% too narrow."], "values": {"formation_energy_eV_per_atom": -1.823, "energy_above_hull_meV_per_atom": 18, "cohesive_energy_eV_per_atom": 3.27, "band_gap_eV": 2.77, "gap_is_direct": false, "least_direct_gap_eV": 3.45, "density_g_per_cm3": 4.0, "volume_Å3_per_atom": 33.1, "magnetic_order": "none", "formation_energy_with_spin_orbit_eV_per_atom": -1.805, "band_gap_with_spin_orbit_eV": 2.69, "least_direct_gap_with_spin_orbit_eV": 3.37, "dimensions_of_bonding": 3, "is_polar": false, "nearest_neighbours_Å": {"In–Cl": 2.51, "Tl–Cl": 2.98, "Cs–Cl": 3.89}, "neighbours": {"Cs": "12 Cl at 3.89 Å [CsCl₁₂ cuboctahedron]", "Tl": "6 Cl at 2.98 Å [TlCl₆ octahedron]", "In": "6 Cl at 2.51 Å [InCl₆ octahedron]", "Cl": "1 In at 2.51 Å, 1 Tl at 2.98 Å (In–Cl–Tl 180°) and 4 Cs at 3.89 Å"}, "lowest_mixture_of_other_formulas": [{"formula": "Cs3In2Cl9", "space_group": "R-3c", "share_of_atoms": 0.467, "formation_energy_eV_per_atom": -1.942, "structure_is_from": "the Materials Project"}, {"formula": "Cs3InCl6", "space_group": "Pbcm", "share_of_atoms": 0.333, "formation_energy_eV_per_atom": -2.076, "structure_is_by_analogy": true}, {"formula": "TlCl", "space_group": "Pm-3m", "share_of_atoms": 0.2, "formation_energy_eV_per_atom": -1.214, "structure_is_from": "the Materials Project"}], "energy_above_that_mixture_meV_per_atom": 18}, "structure": {"cell": {"a": 10.981}, "sites": [["Cs", "8c", 0.25, 0.25, 0.25], ["Tl", "4a", 0, 0, 0], ["In", "4b", 0.5, 0.5, 0.5], ["Cl", "24e", 0.271, 0, 0]], "relaxed_in": "r²SCAN+rVV10", "before_relaxation": {"source": "a calculated one from the Materials Project", "space_group": "Fm-3m", "cell": {"a": 11.256}, "sites": [["Cs", "8c", 0.25, 0.25, 0.25], ["Tl", "4a", 0, 0, 0], ["In", "4b", 0.5, 0.5, 0.5], ["Cl", "24e", 0.273, 0, 0]]}}, "notes_on_the_results": {"notes": ["Through its 6 Cl, Tl shares corners with 6 In. Through its 6 Cl, In shares corners with 6 Tl. That count leaves out Cs.", "No moments survive from a start with parallel spins.", "The band gap is indirect, from X to L. The least direct gap lies at a point near k = (0.71, 0.54, 0.25). Here k is in the reciprocal axes of the conventional cell."], "on_the_method": {"known_error": "On compounds with a large volume per atom in our tests, it missed measured formation enthalpies by 0.06 eV per atom and volumes by 1.7% on average. Its competing phases and elements may have used any of our builds. Put on one zero, their energies agreed within 0.13 meV per atom in nine of ten, but about one magnetic run in fifty ended in another state."}}, "run_times": {"relaxation_and_ground_state": ["Our DFT code, r²SCAN+rVV10 single point, 2 runs (10 atoms): 6 s (16 k-points) and 9 s (3×3×3 k-mesh, spin-polarised) on 4 vCPUs (Intel Xeon).", "Our DFT code, r²SCAN+rVV10 relaxation (10 atoms, 3×3×3 k-mesh, 5 steps): 6 s on 4 vCPUs (AMD EPYC).", "Our DFT code, r²SCAN+rVV10 relaxation (10 atoms, 5×5×5 k-mesh, 2 steps): 4 s on 16 vCPUs (AMD EPYC).", "Our DFT code, r²SCAN+rVV10 single point with band energies, 3 runs (10 atoms, 3×3×3 k-mesh): from 5 s (bands at 22 k-points) to 12 s (bands at 19 k-points) on 4 vCPUs, summing to 27 s.", "Our DFT code, r²SCAN+rVV10+SOC single point with band energies (10 atoms, 16 k-points, bands at 9 k-points): 3 s on 16 vCPUs (AMD EPYC).", "Together these used 5.1 vCPU-minutes."]}}